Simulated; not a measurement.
{"formula": "Sr2Ni3AuSb4", "space_group": "P-4m2", "property": "electric field gradients and quadrupole couplings", "method": {"name": "r²SCAN", "program": "our DFT code", "known_error": "These runs use's own PAW data, which differ from the ground state's."}, "notes": ["The gradients are for atoms at rest. Vzz is the tensor's principal value of largest size. A coupling is the size of eQVzz/h, for the isotope's tabulated quadrupole moment Q (Stone, IAEA, INDC(NDS)-0833, 2021). A site's number counts its element's sites in the structure's order.", "Spin–orbit coupling is left out, which can move the gradients at and beside Au and Sb. In our tests it moved some heavy elements' by next to nothing, and Bi's in Bi₂Se₃ by over half."], "caution": "Some of these results are doubtful; see the notes after them.", "values": {"sites": {"Sr": {"Vzz_1e21_V_per_m2": 0.88, "asymmetry": 0.58, "isotope": "87Sr", "quadrupole_coupling_size_MHz": 6.5, "highest_NQR_line_MHz": 1.05}, "Ni1": {"Vzz_1e21_V_per_m2": 0.01}, "Ni2": {"Vzz_1e21_V_per_m2": -1.5, "asymmetry": 0.23, "isotope": "61Ni", "quadrupole_coupling_size_MHz": 5.89, "highest_NQR_line_MHz": 2.97}, "Au": {"Vzz_1e21_V_per_m2": -3.81, "asymmetry": 0.0, "Vzz_axis": "along c", "isotope": "197Au", "quadrupole_coupling_size_MHz": 50.4, "highest_NQR_line_MHz": 25.2}, "Sb1": {"Vzz_1e21_V_per_m2": -19.8, "asymmetry": 0.0, "isotope": "121Sb", "quadrupole_coupling_size_MHz": 260, "highest_NQR_line_MHz": 78.1}, "Sb2": {"Vzz_1e21_V_per_m2": -20.7, "asymmetry": 0.0, "isotope": "121Sb", "quadrupole_coupling_size_MHz": 271, "highest_NQR_line_MHz": 81.4}, "Sb3": {"Vzz_1e21_V_per_m2": 7.71, "asymmetry": 0.48, "isotope": "121Sb", "quadrupole_coupling_size_MHz": 101, "highest_NQR_line_MHz": 29.1}}}, "structure": {"cell": {"a": 4.571, "c": 10.407}, "sites": [["Sr", "2g", 0, 0.5, 0.2473], ["Ni", "1a", 0, 0, 0], ["Ni", "2g", 0, 0.5, 0.615], ["Au", "1b", 0.5, 0.5, 0], ["Sb", "1c", 0.5, 0.5, 0.5], ["Sb", "1d", 0, 0, 0.5], ["Sb", "2g", 0, 0.5, 0.8583]], "relaxed_in": "r²SCAN", "starting_structure": "a calculated one from the Alexandria database"}, "ground_state": {"method": "r²SCAN", "program": "our DFT code", "energy_above_hull_meV_per_atom": 72, "magnetic_order": "none"}, "notes_on_the_results": {"notes": ["By Löwdin's projections in our DFT code, Au's d orbitals hold 9.66 electrons, and dxy + dx²−y² − (dxz + dyz)/2 − dz² is +0.02, with z along the axis of Vzz. These counts move charge from anions to cations, so they compare only between sites with like neighbours, and to about 0.03 electron. A positive imbalance makes Vzz more positive, but uneven p orbitals, which aren't counted, often outweigh it.", "The gradient at Au is less sure than the known error says. Those of linear gold(I) were 11 to 38% too small, and those of square-planar gold(III) up to 1.9 mm/s off, most of all where the measured one is near zero.", "The gradient at Ni1 and Ni2 is less sure than the known error says. In our repeats of gradients over 0.3 × 10²¹ V/m² that passed our other checks, our DFT code's and VASP's sizes differed by over a quarter at 17 of 48 sites of Ni, against 4% of the sites of most other elements.", "At Sr, Ni1, Ni2, Sb1, Sb2 and Sb3, a coarser mesh of k-points may change the gradient by up to a quarter, or by 0.04 × 10²¹ V/m² where it is small.", "At Ni1 the asymmetry comes out as 0.00, and 61Ni's coupling and highest NQR line as 0.052 and 0.026 MHz. Only Vzz is given as a value, and it shows only that the gradient is near zero, since in a metal so small a one may be mostly the k-mesh's noise."]}, "run_times": {"this_property": ["Our DFT code, r²SCAN single point with electric field gradients (10 atoms, 1,800 k-points): 3.8 min on 4 vCPUs (Intel Xeon).", "Our DFT code, r²SCAN single point with electric field gradients on a coarser k-mesh as a check (10 atoms, 864 k-points): 47 s on 4 vCPUs (Intel Xeon).", "Our DFT code, r²SCAN single point (10 atoms, 384 k-points): 72 s on 4 vCPUs (Intel Xeon).", "Together these used 23 vCPU-minutes."]}}